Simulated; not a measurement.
{"formula": "AgCuS", "space_group": "Pnma", "property": "Seebeck coefficient against doping and temperature", "of": {"carriers": "holes"}, "method": {"name": "Boltzmann equation at a constant relaxation time, on r²SCAN's bands with spin–orbit coupling", "program": "The DFT code and BoltzTraP2 26.3.1", "known_error": "In our tests on 18 doped crystals with gaps under 1 eV in r²SCAN, it missed 76 measured coefficients by 24 μV/K in the median, and nine in ten by under 100. Our checks add no k-points between the lines that a note describes, so a value can occasionally be off by several times what they show, above all where many bands cross near an edge, as in a supercell."}, "notes": ["Each mass is that of one parabolic band with as many holes and the same conductivity or Seebeck coefficient. Those are of the holes alone, and count the undoped crystal's own among them.", "The values without an axis are for grains of all orientations side by side.", "While one sign of carrier conducts, the coefficient depends on how the relaxation time changes with energy, and not on its length. The second set of values has scattering in proportion to the density of states, which in doped crystals missed measurements by more, nearly always falling short, and sometimes had the wrong sign.", "Doping only moves the Fermi level in the static crystal's bands, which is crude at 10²¹ per cm³. Phonon drag and polarons are left out, and whether the crystal can be so doped or so heated isn't calculated.", "The remaining notes are on the crystal's structure and ground state.", "A measured crystal that otherwise matches it is reported with a distortion to a lower symmetry, which the calculated one lacks.", "r²SCAN puts Cu's and Ag's filled d levels too high, so such a compound's gap is typically 0.6 to 1.1 eV too narrow, and can close."], "caution": "Some of these results are doubtful; see the notes after them.", "structure": {"cell": {"a": 8.156, "b": 3.98, "c": 6.577}, "sites": [["Ag", "4c", 0.0127, 0.25, 0.1787], ["Cu", "4c", 0.24, 0.25, 0.8015], ["S", "4c", 0.2268, 0.25, 0.4519]], "relaxed_in": "r²SCAN", "starting_structure": "a measured one from the Crystallography Open Database"}, "values": {"net_doping_per_cm3": [1e+18, 1e+19, 1e+20, 1e+21], "seebeck_coefficient_microvolt_per_K": {"300 K": [512, 317, 148, 65], "600 K": [562, 441, 256, 116], "900 K": [-12, 342, 320, 154]}, "seebeck_coefficient_with_scattering_by_density_of_states_microvolt_per_K": {"300 K": [447, 251, 79, 39], "600 K": [495, 353, 169, 72], "900 K": [48, 304, 236, 105]}, "seebeck_coefficient_by_axis_microvolt_per_K": {"a": {"300 K": [498, 302, 129, 81], "600 K": [43, 421, 249, 123], "900 K": [-523, -275, 292, 151]}, "b": {"300 K": [505, 309, 137, 56], "600 K": [582, 424, 238, 105], "900 K": [136, 388, 304, 144]}, "c": {"300 K": [544, 350, 185, 75], "600 K": [611, 485, 296, 130], "900 K": [112, 415, 351, 168]}}, "conductivity_over_relaxation_time_1e18_per_ohm_m_s": {"300 K": [0.04, 0.39, 3.5, 26], "600 K": [0.035, 0.31, 3.0, 26], "900 K": [0.25, 0.37, 2.8, 26]}, "conductivity_over_relaxation_time_by_axis_1e18_per_ohm_m_s": {"a": {"300 K": [0.0047, 0.046, 0.38, 2.5], "600 K": [0.0056, 0.033, 0.31, 2.6], "900 K": [0.16, 0.093, 0.29, 2.6]}, "b": {"300 K": [0.089, 0.88, 7.5, 44], "600 K": [0.069, 0.64, 5.9, 44], "900 K": [0.37, 0.65, 5.1, 43]}, "c": {"300 K": [0.025, 0.25, 2.5, 31], "600 K": [0.03, 0.27, 2.8, 31], "900 K": [0.23, 0.37, 3.0, 32]}}, "undoped_seebeck_coefficient_microvolt_per_K": {"300 K": 259, "600 K": -34, "900 K": -76}, "undoped_seebeck_coefficient_with_scattering_by_density_of_states_microvolt_per_K": {"300 K": 389, "600 K": 59, "900 K": -5}, "undoped_seebeck_coefficient_by_axis_microvolt_per_K": {"a": {"300 K": -1023, "600 K": -686, "900 K": -532}, "b": {"300 K": 799, "600 K": 237, "900 K": 77}, "c": {"300 K": 89, "600 K": 35, "900 K": 48}}, "undoped_conductivity_over_relaxation_time_1e18_per_ohm_m_s": {"300 K": 8.2e-06, "600 K": 0.015, "900 K": 0.26}, "undoped_conductivity_over_relaxation_time_by_axis_1e18_per_ohm_m_s": {"a": {"300 K": 5e-06, "600 K": 0.01, "900 K": 0.18}, "b": {"300 K": 1.4e-05, "600 K": 0.022, "900 K": 0.36}, "c": {"300 K": 5.7e-06, "600 K": 0.012, "900 K": 0.22}}, "undoped_carriers_of_each_sign_per_cm3": {"300 K": 130000000000000.0, "600 K": 2.3e+17, "900 K": 4.1e+18}, "fermi_level_below_the_valence_band_top_eV": {"300 K": [-0.09, -0.03, 0.05, 0.21], "600 K": [-0.24, -0.13, 0.0, 0.19], "900 K": [-0.31, -0.24, -0.07, 0.17]}, "conductivity_mass_in_electron_masses": {"300 K": [0.71, 0.72, 0.81, 1.1], "600 K": [0.89, 0.9, 0.94, 1.1], "900 K": [0.99, 0.99, 1.0, 1.1]}, "seebeck_mass_in_electron_masses": {"300 K": [1.2, 1.2, 1.3, 2.2], "600 K": [1.5, 1.6, 1.7, 2.2], "900 K": [1.8, 1.8, 1.9, 2.1]}, "highest_power_factor_over_relaxation_time_1e10_W_per_m_K2_s": {"300 K": 11, "600 K": 35, "900 K": 61}, "doping_at_that_power_factor_per_cm3": {"300 K": 1e+21, "600 K": 1e+21, "900 K": 1e+21}, "seebeck_coefficient_at_that_power_factor_microvolt_per_K": {"300 K": 66, "600 K": 116, "900 K": 154}, "with_a_coefficient_of_at_least_100_microvolt_per_K": {"highest_power_factor_over_relaxation_time_1e10_W_per_m_K2_s": {"300 K": 8.9}, "doping_at_that_power_factor_per_cm3": {"300 K": 3e+20}, "seebeck_coefficient_at_that_power_factor_microvolt_per_K": {"300 K": 101}}, "gap_of_these_bands_eV": 0.65}, "ground_state": {"method": "r²SCAN", "program": "dft", "energy_above_hull_meV_per_atom": 17, "magnetic_order": "none"}, "notes_on_the_results": {"notes": ["The undoped crystal's own electrons and holes change the coefficient by 10 μV/K or more up to 10¹⁸ per cm³ at 600 K and up to 10¹⁹ at 900 K, and the second set's often at heavier doping and lower temperature too. Those values, of which some even have their sign reversed, hang on the gap, and on giving electrons and holes the same relaxation time. r²SCAN usually makes a gap too narrow.", "The bands have a gap of 0.65 eV, against a gap of 0.65 eV without spin–orbit coupling.", "Within 0.3 eV of their top, the valence bands have maxima at Γ (one valley), at the zone-boundary point k = (0.5, 0, 0) (one valley, 0.09 eV lower) and at the zone-boundary point k = (0.5, 0, 0) (one valley, shared by 2 bands, 0.18 eV lower). Here k is in the reciprocal axes of the conventional cell. Valleys with a barrier of under 15 meV between them count as one. Where two bands cross, the interpolation can make the crossing look like a valley.", "The sums count the calculated bands' states within 1.2 eV of the band edges, with BoltzTraP2's limit on the Fermi function's argument (fd._FD_XMAX) set to 60. For the second set, our script finds the mean squared velocity at each energy in bins of 0.005 meV, on up to eight randomly shifted k-meshes.", "BoltzTraP2 interpolated the bands from 744 k-points that symmetry leaves distinct, and misses further points near the edges by about 1 meV. The crystal's lattice planes lie up to 8.2 Å apart, so each k-point near a band edge was put on a line of 16 across the zone, at right angles to those planes. As a check, the sums were repeated with lines of half as many, and with a Fourier series that is smoother from one line to the next, each time with other random shifts. That changes the given tables of Seebeck coefficients and conductivities by 5% or less, with a coefficient's size taken as at least 86 μV/K and at most 500.", "The undoped values hang on the gap, and the coefficient above all on the assumption that electrons and holes have the same relaxation time. At 600 K the two sets disagree even in its sign, so the bands alone don't settle it. At 300 K they hold only for a perfect crystal, since a real one's defects can outnumber so few carriers.", "The highest power factor is sought among the dopings of 10¹⁷ to 10²¹ per cm³ that give the coefficient the carriers' own sign, and leave the Fermi level within 0.5 eV of the gap. At 600 and 900 K it is still rising at one of those limits. At 300 K its coefficient is under 100 μV/K in size, so the carriers' own conduction of heat would leave a poor thermoelectric.", "The remaining notes are on the crystal's structure and ground state.", "The crystal's relaxation began in space group Pmc2_1 with 12 atoms in the primitive cell, and ended within 0.03 Å of the higher symmetry of space group Pnma."]}, "run_times": {"this_property": ["r²SCAN+SOC single point with band energies, 6 runs (12 atoms, 90 k-points): from 39 s (bands at 45 k-points) to 3.6 min (bands at 154 k-points) on 16 vCPUs, summing to 12 min.", "BoltzTraP2, band interpolation and Boltzmann transport, 3 runs (12 atoms, 10 bands): from 11 s to 18 s (both of those: 744 irreducible k-points) on 4 vCPUs (AMD EPYC), summing to 42 s.", "BoltzTraP2, band interpolation and search for valleys (12 atoms, 10 bands, 289 irreducible k-points): 4 s on 4 vCPUs (AMD EPYC).", "Together these used 3.1 vCPU-hours."]}}